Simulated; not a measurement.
{"formula": "HfTa5C4", "space_group": "C2/m", "property": "surface energy and work function", "of": {"face": "(2 0 -1)", "termination": "half a plane of Ta, with 2 C at 1.24 Å beneath it as cut"}, "method": {"name": "r²SCAN on a slab", "program": "dft", "known_error": "In our r²SCAN tests, work functions were 0.2 eV too low on average and up to 0.7 (37 faces of 16 crystals), and five elements' mean surface energies within 21% of measurement; compounds' are untested."}, "notes": ["The surface stress is rough: in our test on one face of a metal, it went from 0.8 to 1.9 N/m with the mesh and the thickness.", "The cut leaves half of one plane on each side, and a face that ends in a whole plane can have very different values.", "The cut breaks 51.1 Ta–Ta (3.09 to 3.24 Å), 15.7 Ta–C (2.18 to 2.21 Å) and 3.9 Hf–Ta (3.14 Å) bonds per nm², for the two new faces together.", "The slab is bare and stoichiometric. A learned potential (PET-OMat) chose its cut and starting positions, from which r²SCAN relaxed it. A reconstruction may have been missed, and no other thickness was tried.", "The values leave out spin–orbit coupling."], "structure": {"cell": {"a": 13.739, "b": 3.132, "c": 6.286, "beta": 103.97}, "sites": [["Hf", "2a", 0, 0, 0], ["Ta", "2c", 0, 0, 0.5], ["Ta", "4i", 0.332, 0, 0.672], ["Ta", "4i", 0.3347, 0, 0.1577], ["C", "4i", 0.169, 0, 0.086], ["C", "4i", 0.496, 0, 0.7401]], "relaxed_in": "r²SCAN", "starting_structure": "a calculated one from the Alexandria database", "slab": {"atoms": 60, "thickness_A": 15.5, "surface_cell": {"a": 6.26, "b": 8.26, "gamma": 79.1}}}, "values": {"surface_energy_J_per_m2": 3.48, "work_function_eV": 3.96, "tensile_surface_stress_averaged_over_directions_N_per_m": 3.6, "outer_atoms_move_out_from_slab_middle_A": {"Ta": {"least": -0.25, "greatest": -0.07}}}, "ground_state": {"method": "r²SCAN", "program": "dft", "energy_above_hull_meV_per_atom": 107, "magnetic_order": "none"}, "run_times": {"this_property": ["The learned potential PET-OMat, first guess at the structure, which DFT may not use (10 atoms): 12 s on 4 vCPUs (AMD EPYC).", "The learned potential PET-OMat, screening and relaxations of candidate slabs, 4 runs (at most 112 atoms): from 43 s (1 face) to 4.8 min (17 faces) on 16 vCPUs, summing to 8.2 min.", "r²SCAN relaxation in a fixed cell, 3 runs (cell with vacuum): from 17 s (20 atoms, 72 k-points, 5 steps) to 2.1 min (60 atoms, 30 k-points, 7 steps) on 16 vCPUs, summing to 3.5 min.", "r²SCAN relaxation in a fixed cell (60 atoms, 36 k-points, cell with vacuum, 5 steps): 7 s on one H100 GPU.", "r²SCAN single point, 6 runs: from 44 s (20 atoms, 819 k-points) to 2.0 min (60 atoms, 72 k-points, cell with vacuum) on 16 vCPUs, summing to 7.4 min.", "r²SCAN single point (10 atoms, 1,620 k-points): 2.8 min on 4 vCPUs (Intel Xeon Platinum 8488C).", "r²SCAN single point (20 atoms, 792 k-points): 5 s on one H100 GPU.", "Together these used 5.3 vCPU-hours and 12 s of an H100.", "These runs were for 4 cuts of its faces together."]}}